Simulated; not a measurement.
{"material": "amorphous Hf₀.₉In₀.₁O₁.₉₅ on Si", "family": "amorphous insulators on silicon, germanium and other cubic channels", "design": {"channel": "Si", "host": "Hf", "guest": "In", "share": 0.1, "nitrogen": 0}, "what": "one cell of amorphous Hf₀.₉In₀.₁O₁.₉₅", "formula": "Hf32In4O70", "method": "Quenched from the melt with the learned potential PET-MAD, which also gave the vibrations, and relaxed with its cell in r²SCAN (our DFT code). The gap with vibrations is from one snapshot, so its difference from the gap at rest is noisy. A gap is at Γ. It passes over one filled level for every 20 anions, and up to as many empty ones that are spread over fewer than ten atoms. The optical permittivity is from r²SCAN in VASP.", "check_against_measurements": {"summary": "This method failed its check, against internal photoemission from one group on 12 channels and photoemission from seven groups on silicon. Between channels, a change in the insulator's conduction edge over the channel's valence edge was 0.68 eV off (root mean square), where 0.5 was allowed and predicting no change gives 0.70. A change of insulator was 0.69 eV off for electrons, against 0.64, and 0.87 for holes, against 0.92. Without silica, both were about twice as far off as predicting no change. Against internal photoemission, the conduction edges of insulators other than silica lay 0.5 eV too low on silicon, on average, and 0.5 eV too high on germanium. Barriers for holes were 0.7 eV too high on average, and Al₂O₃'s and HfO₂'s on silicon 0.9 to 2.3 eV too high. Nine of the alloy channels weren't compared, SiGe among them. The channel's gap, which the barrier for electrons subtracts, is unchecked, as are the density, the permittivity and the bonds.", "properties": {}}, "caveats": ["By our own rule, a cell is partly crystallised if its cations' strongest Bragg peak is over half a perfect crystal's. Glassy ones have 0.15 to 0.4 of it, and some lie between.", "The hybrid's gaps of these glasses can miss those of real films by about 2 eV either way. Silica's is 9.9 eV against a measured 8.9 (Afanas'ev and Stesmans, 2000)."], "quench_ps": 14.1, "partly_crystallised": false, "density_g_cm3": 9.01, "optical_permittivity_zz": 4.207, "gap_ev": {"r2scan": 4.008, "hse06": 5.079, "dielectric_dependent_pbe0": 5.713, "dielectric_dependent_pbe0_with_vibrations": 5.514}, "cations": {"Hf": {"anions_around": 6.562, "median_bond_angstrom": 2.119}, "In": {"anions_around": 5.75, "median_bond_angstrom": 2.169}}, "largest_force_left_ev_angstrom": 0.024, "structure_from_learned_potential": {"lattice_angstrom": [[11.036, 0.0, 0.0], [0.0, 11.036, 0.0], [0.0, 0.0, 11.036]], "sites_fractional": [["O", 0.6508, 0.385, 0.5821], ["Hf", 0.1195, 0.5583, 0.6111], ["Hf", 0.8748, 0.7612, 0.6558], ["In", 0.0207, 0.7105, 0.9308], ["Hf", 0.3879, 0.6368, 0.4342], ["Hf", 0.2782, 0.9255, 0.0049], ["O", 0.1938, 0.9788, 0.6018], ["O", 0.2016, 0.2365, 0.2751], ["O", 0.0607, 0.6484, 0.1629], ["O", 0.5323, 0.7707, 0.4307], ["O", 0.9576, 0.221, 0.1617], ["O", 0.0539, 0.4337, 0.4761], ["O", 0.7005, 0.2872, 0.3327], ["Hf", 0.5407, 0.3808, 0.3033], ["O", 0.7567, 0.1483, 0.7083], ["Hf", 0.799, 0.4947, 0.568], ["Hf", 0.726, 0.2067, 0.892], ["Hf", 0.5618, 0.9797, 0.4257], ["Hf", 0.5514, 0.0246, 0.0697], ["Hf", 0.0031, 0.0506, 0.0481], ["O", 0.5435, 0.557, 0.3458], ["O", 0.1567, 0.5885, 0.797], ["O", 0.7075, 0.6632, 0.155], ["O", 0.3796, 0.0394, 0.4369], ["O", 0.2913, 0.7988, 0.4009], ["Hf", 0.2483, 0.6429, 0.1335], ["Hf", 0.9816, 0.5841, 0.3162], ["O", 0.8272, 0.7116, 0.9662], ["O", 0.0263, 0.1207, 0.7051], ["In", 0.279, 0.235, 0.1002], ["O", 0.869, 0.3332, 0.6002], ["O", 0.6986, 0.5983, 0.6832], ["O", 0.55, 0.9261, 0.5987], ["O", 0.2123, 0.7469, 0.9621], ["O", 0.8715, 0.4658, 0.1737], ["Hf", 0.434, 0.2158, 0.8313], ["O", 0.6393, 0.4282, 0.1338], ["Hf", 0.8567, 0.9162, 0.3833], ["Hf", 0.4908, 0.4632, 0.0182], ["O", 0.957, 0.5283, 0.9531], ["O", 0.435, 0.3245, 0.6745], ["O", 0.3915, 0.0883, 0.7024], ["O", 0.4854, 0.7521, 0.7648], ["Hf", 0.0407, 0.2656, 0.5932], ["Hf", 0.7369, 0.21, 0.5336], ["O", 0.5751, 0.0877, 0.8769], ["O", 0.8794, 0.7518, 0.2912], ["O", 0.6235, 0.534, 0.9084], ["O", 0.8067, 0.5464, 0.3949], ["Hf", 0.8116, 0.8163, 0.1139], ["O", 0.3667, 0.342, 0.95], ["O", 0.2978, 0.9014, 0.8153], ["O", 0.9913, 0.832, 0.7769], ["O", 0.2293, 0.7236, 0.6311], ["O", 0.6999, 0.933, 0.0534], ["O", 0.7432, 0.0356, 0.4618], ["O", 0.4024, 0.3336, 0.4106], ["Hf", 0.0332, 0.4216, 0.0799], ["O", 0.692, 0.8773, 0.3015], ["Hf", 0.3863, 0.1986, 0.5412], ["Hf", 0.7812, 0.2969, 0.1654], ["O", 0.0644, 0.671, 0.4566], ["O", 0.744, 0.858, 0.7284], ["O", 0.9758, 0.8749, 0.0463], ["Hf", 0.2175, 0.3962, 0.3814], ["O", 0.5876, 0.3228, 0.8456], ["O", 0.2953, 0.5567, 0.2939], ["O", 0.9358, 0.5891, 0.6539], ["O", 0.246, 0.2308, 0.7944], ["O", 0.105, 0.3937, 0.7063], ["O", 0.1228, 0.2883, 0.9919], ["Hf", 0.1997, 0.0575, 0.7569], ["Hf", 0.2948, 0.9541, 0.2946], ["Hf", 0.5958, 0.7483, 0.6158], ["O", 0.4161, 0.6068, 0.0751], ["O", 0.2908, 0.8255, 0.1635], ["O", 0.956, 0.8807, 0.5382], ["O", 0.7561, 0.7516, 0.5051], ["O", 0.4856, 0.5974, 0.5885], ["O", 0.1948, 0.5007, 0.0246], ["O", 0.1253, 0.9733, 0.3709], ["O", 0.3839, 0.5273, 0.8187], ["O", 0.0899, 0.4404, 0.2542], ["O", 0.1303, 0.0185, 0.9238], ["Hf", 0.2149, 0.4113, 0.8578], ["Hf", 0.1446, 0.8417, 0.5103], ["Hf", 0.3054, 0.7051, 0.7985], ["In", 0.4958, 0.939, 0.7863], ["O", 0.1833, 0.0414, 0.1492], ["O", 0.4298, 0.3425, 0.167], ["O", 0.9232, 0.0073, 0.2388], ["O", 0.9483, 0.1759, 0.4467], ["O", 0.3734, 0.1055, 0.999], ["O", 0.6709, 0.1778, 0.0754], ["Hf", 0.5449, 0.475, 0.7225], ["Hf", 0.0524, 0.1333, 0.3097], ["O", 0.204, 0.2421, 0.5097], ["O", 0.4588, 0.8937, 0.9834], ["Hf", 0.7725, 0.5422, 0.0162], ["O", 0.8741, 0.0915, 0.9257], ["Hf", 0.6849, 0.6869, 0.3356], ["In", 0.8814, 0.0036, 0.7565], ["O", 0.8107, 0.3453, 0.9793], ["O", 0.4756, 0.001, 0.2362], ["O", 0.2735, 0.5142, 0.5197], ["O", 0.5625, 0.1606, 0.4989]]}, "structure_after_r2scan": {"lattice_angstrom": [[11.168, -0.138, -0.315], [-0.138, 10.892, 0.25], [-0.315, 0.25, 11.063]], "sites_fractional": [["O", 0.6711, 0.3833, 0.6097], ["Hf", 0.132, 0.5421, 0.6089], ["Hf", 0.8793, 0.7562, 0.6551], ["In", 0.0077, 0.7265, 0.9533], ["Hf", 0.4055, 0.635, 0.432], ["Hf", 0.2799, 0.9115, 0.0041], ["O", 0.1881, 0.9774, 0.597], ["O", 0.1873, 0.2675, 0.2489], ["O", 0.0561, 0.6865, 0.1525], ["O", 0.5394, 0.7852, 0.4279], ["O", 0.9489, 0.2383, 0.1858], ["O", 0.0664, 0.417, 0.4713], ["O", 0.6792, 0.3017, 0.3352], ["Hf", 0.5308, 0.3974, 0.2915], ["O", 0.7439, 0.1501, 0.7317], ["Hf", 0.8207, 0.4856, 0.569], ["Hf", 0.7163, 0.2077, 0.9135], ["Hf", 0.565, 0.9858, 0.4196], ["Hf", 0.5468, 0.018, 0.0729], ["Hf", 0.0138, 0.0701, 0.048], ["O", 0.5581, 0.568, 0.3495], ["O", 0.195, 0.5406, 0.7916], ["O", 0.7126, 0.6791, 0.1661], ["O", 0.379, 0.0359, 0.4285], ["O", 0.3001, 0.7856, 0.4129], ["Hf", 0.2308, 0.6199, 0.1285], ["Hf", 0.977, 0.61, 0.3035], ["O", 0.823, 0.725, 0.9817], ["O", 0.0141, 0.1055, 0.7051], ["In", 0.2847, 0.23, 0.0995], ["O", 0.8697, 0.3085, 0.5469], ["O", 0.728, 0.6085, 0.6704], ["O", 0.5516, 0.9381, 0.5989], ["O", 0.1983, 0.7331, 0.9585], ["O", 0.8737, 0.4735, 0.1922], ["Hf", 0.4224, 0.2216, 0.8225], ["O", 0.6342, 0.4427, 0.1303], ["Hf", 0.8663, 0.9442, 0.3946], ["Hf", 0.4837, 0.4665, 0.9916], ["O", 0.9476, 0.5306, 0.968], ["O", 0.4438, 0.3175, 0.6652], ["O", 0.3795, 0.086, 0.7013], ["O", 0.4856, 0.7567, 0.7595], ["Hf", 0.0382, 0.2429, 0.5744], ["Hf", 0.7149, 0.2067, 0.5607], ["O", 0.5608, 0.0931, 0.8804], ["O", 0.885, 0.7739, 0.3007], ["O", 0.637, 0.5441, 0.9017], ["O", 0.8137, 0.5666, 0.4087], ["Hf", 0.8139, 0.8415, 0.1212], ["O", 0.3431, 0.3413, 0.9335], ["O", 0.2947, 0.8902, 0.8205], ["O", 0.9852, 0.8347, 0.7846], ["O", 0.221, 0.7143, 0.6505], ["O", 0.6976, 0.9443, 0.0365], ["O", 0.7421, 0.0508, 0.467], ["O", 0.399, 0.3339, 0.3999], ["Hf", 0.0171, 0.4042, 0.0937], ["O", 0.7023, 0.9014, 0.2927], ["Hf", 0.3815, 0.1899, 0.5326], ["Hf", 0.77, 0.3031, 0.1826], ["O", 0.0781, 0.6592, 0.4477], ["O", 0.7493, 0.8536, 0.7297], ["O", 0.9639, 0.8978, 0.0333], ["Hf", 0.22, 0.4042, 0.3743], ["O", 0.5751, 0.329, 0.8672], ["O", 0.3256, 0.5506, 0.2831], ["O", 0.9561, 0.5893, 0.6452], ["O", 0.2312, 0.2182, 0.7804], ["O", 0.0691, 0.3734, 0.7012], ["O", 0.0887, 0.2574, 0.9949], ["Hf", 0.1874, 0.0387, 0.7555], ["Hf", 0.299, 0.9351, 0.2931], ["Hf", 0.6058, 0.7649, 0.622], ["O", 0.3826, 0.606, 0.0212], ["O", 0.2893, 0.8082, 0.1637], ["O", 0.971, 0.8622, 0.5333], ["O", 0.7574, 0.7894, 0.5049], ["O", 0.5061, 0.6021, 0.5885], ["O", 0.1747, 0.4707, 0.0296], ["O", 0.1387, 0.9558, 0.3652], ["O", 0.4246, 0.5269, 0.8109], ["O", 0.1056, 0.4876, 0.2445], ["O", 0.1351, 0.0137, 0.9312], ["Hf", 0.1689, 0.3696, 0.8621], ["Hf", 0.1529, 0.8285, 0.5133], ["Hf", 0.319, 0.6806, 0.8211], ["In", 0.4858, 0.9409, 0.7856], ["O", 0.1914, 0.0501, 0.1615], ["O", 0.4291, 0.3498, 0.1459], ["O", 0.937, 0.0113, 0.229], ["O", 0.9699, 0.1177, 0.4447], ["O", 0.3722, 0.0986, 0.0049], ["O", 0.6647, 0.1768, 0.0914], ["Hf", 0.5687, 0.4815, 0.7254], ["Hf", 0.076, 0.1255, 0.3102], ["O", 0.1972, 0.2254, 0.4842], ["O", 0.4566, 0.8828, 0.9896], ["Hf", 0.7688, 0.5548, 0.03], ["O", 0.8733, 0.1112, 0.934], ["Hf", 0.6925, 0.7073, 0.3422], ["In", 0.8712, 0.9989, 0.7828], ["O", 0.8047, 0.349, 0.9997], ["O", 0.4756, 0.9923, 0.2379], ["O", 0.2823, 0.517, 0.5143], ["O", 0.552, 0.1642, 0.4941]]}, "run_times": ["r²SCAN and HSE06 on the channel's crystal in our DFT code (8 atoms): 26 s on 16 vCPUs (Intel Xeon).", "melt, quench and vibrations of the glass with PET-MAD, 6 runs (106 atoms): 1,585 to 1,782 s each on 4 vCPUs (AMD EPYC, Intel Xeon).", "r²SCAN relaxation of the glass in our DFT code, 6 runs (106 atoms): 212 to 595 s each on 16 vCPUs (AMD EPYC).", "levels of the glass in our DFT code, once with HSE06 and twice with dielectric-dependent PBE0, 6 runs (106 atoms): 540 to 1,050 s each on 16 vCPUs (AMD EPYC).", "melt and quench of the insulator on the channel with PET-MAD, 10 runs (216 atoms): 1,036 to 1,395 s each on 16 vCPUs (AMD EPYC).", "r²SCAN relaxation of the stack in our DFT code, 10 runs (216 atoms): 170 to 409 s each on 16 vCPUs (AMD EPYC, Intel Xeon)."]}